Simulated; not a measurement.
{"formula": "BaZrGe3O9", "space_group": "P-6c2", "property": "lattice thermal conductivity", "of": {"temperature_K": 300}, "method": {"name": "harmonic phonons by finite displacements in r²SCAN", "program": "Our DFT code for the forces and phonopy 4.13 for the interpolation, with our own scripts for the force constants and sums", "known_error": "In our tests of r²SCAN, 11 of 136 crystals with a measured structure had an imaginary mode, and in 7 crystals whose lowest mode was at 20i to 73i cm⁻¹, VASP's lay within 9 cm⁻¹ of it."}, "notes": ["The remaining notes are on the crystal's structure and ground state.", "The gap in r²SCAN is typically 20 to 30% too narrow, by our tests."], "values": {"conductivity_W_per_m_K": null}, "structure": {"cell": {"a": 6.947, "c": 10.492}, "sites": [["Ba", "2a", 0, 0, 0], ["Zr", "2c", "1/3", "2/3", 0], ["Ge", "6k", 0.4386, 0.0428, 0.25], ["O", "6k", 0.4021, 0.2772, 0.25], ["O", "12l", 0.0979, 0.4059, 0.1118]], "relaxed_in": "r²SCAN", "starting_structure": "a calculated one from the Open Quantum Materials Database"}, "ground_state": {"method": "r²SCAN", "program": "our DFT code", "energy_above_hull_meV_per_atom": 12, "magnetic_order": "none"}, "notes_on_the_results": {"notes": ["No conductivity was calculated, since the Boltzmann equation needs every phonon to be real.", "There are imaginary modes at 1 of the 5 wavevectors that were calculated. The lowest calculated mode is 11i cm⁻¹ at K. It has 71% of its kinetic energy on Ba and 21% on O, and moves the atoms mostly along c. Ba moves furthest. So the crystal would probably distort at 0 K, unless zero-point motion prevents it. Heat can make such a structure stable, which harmonic phonons can't show."]}, "run_times": {"this_property": ["Our DFT code, r²SCAN single point, 2 runs (28 atoms): 25 s (48 k-points) and 29 s (36 k-points) on 4 vCPUs (AMD EPYC).", "Our DFT code, r²SCAN single point, 87 runs: from 12 s (28 atoms, 48 k-points) to 47 s (84 atoms, 12 k-points) on 16 vCPUs, summing to 40 min.", "Our DFT code, r²SCAN DFPT permittivity and Born charges with their ground state (28 atoms, 48 k-points, further k-points of its own for the field's response): 56 s on 4 vCPUs (Intel Xeon 6975P-C).", "phonopy, phonon spectrum and thermal properties from given force constants (28 atoms): 7 s on 4 vCPUs (AMD EPYC).", "phonopy, phonon density of states from given force constants (28 atoms): 3 s on 4 vCPUs (AMD EPYC).", "Together these used 11 vCPU-hours."]}}